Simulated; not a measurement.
{"what": "The least recoil energy that knocks Ni off a surface, as in sputtering and in the ion step of plasma atomic layer etching", "surface": "bare NiSi(010), in the setting Pnma, whose b is the shortest axis", "kick": "It's given to the Ni atom, 50° from the outward normal, towards one azimuth that was drawn at random from those with no atom straight ahead.", "series": "Other records change the material, its ending, the modifier, its coverage, the kicked atoms or the angle.", "method": "Born–Oppenheimer molecular dynamics in plane-wave PAW DFT, with r²SCAN in VASP, a cutoff of 400 eV and no dipole correction. It has a shifted 2×2 mesh, Gaussian smearing of 0.2 eV, whose free energy it follows, and the PAW files Ni and Si.", "search": "The kicked atoms are given one common velocity, and the rest start still, at 0 K. Velocity Verlet moves them on VASP's forces, with no thermostat and a time step that keeps each move under about 0.1 Å. As bonds stretch, the electrons are solved again from spin-polarised starts, and a lower state is taken. A trial near the threshold then goes back to about where that state became the lower. The energy that it still gains is added to the outward motion of the kicked atoms and their ligands. A trial ends once the leading atom has turned back, or has come clear, with whatever it carries, by 2.5 Å more than the covalent radii's sum and at least 4 Å, or by 0.8 Å less once it's over the whole slab and pulled by under 0.2 eV/Å. One that does neither in 1.6 ps or 700 steps, or that nears the slab's next image, counts as not leaving. One that is clear counts as leaving if it has energy to spare. That is its kinetic energy along the normal, less the binding that remains and the numerical drift of the total energy, of which a hot molecule, or one with atoms that weren't kicked, is charged only its rise's share. The binding comes from the slab and the fragment calculated apart, each neutral and as it stands. Kicks are tried until one that takes it off and one that doesn't lie within 6%. That assumes that a stronger kick never does less, which can fail where the atom runs into others or can take them with it. Where that seemed likely, a weaker kick was tried too.", "limits": "This is one site and one direction, and counts only the first flight. What leaves is taken to be neutral, and the electrons stay in their lowest state that was found. Their total spin is free to change, which a real flight may be too quick for, and would then cost more. There are no vibrations, which would spread the threshold, and no spin–orbit coupling, which would lower it for a heavy open-shell atom. It isn't the ion energy at which sputtering begins, since an ion passes on only part of its energy, and that has to be turned outwards.", "check_against_measurements": "Three thresholds in r²SCAN were checked against electron-beam damage. A threshold's largest part is the energy to free an atom, which was checked by 24 elements' cohesive energies, without zero-point or spin–orbit terms. In r²SCAN those are a mean of 0.36 eV (6%) off, and the differences between elements 0.51 eV (25%), of which 94% have the right sign. The three thresholds meet the marks that were set beforehand, and those differences miss theirs, of 20%. Neither check has a surface of this sort, so it's unchecked.", "slab": "Ni₄₀Si₄₀, over 113 Å². The slab was cut from the bulk crystal, with 5 atomic layers. The lowest 2 are held at the bulk's places. This five-layer slab takes a (1×2) distortion of up to 0.5 Å, which is calculated and not a measured one, and an adsorbate can change it. A search found a rearranged form of the unmodified surface that r²SCAN+rVV10 puts 0.12 eV a cell lower, which wasn't used. Its lattice is r²SCAN+rVV10's, from our DFT code. Its free atoms were relaxed in r²SCAN in VASP, to a largest force of 0.03 eV/Å.", "threshold_in_r²SCAN": {"eV": 10.9, "between_eV": [10.64, 11.23], "found": "as the middle of those two kicks, to within 2.7%", "the_Ni_leaves_just_above_it_as": "Ni", "ratio_to_the_frozen_removal_energy": 1.84, "note": "After a kick of 10.64 eV, Ni turns back, with any bonds to the slab stretched far or broken. It then still has 3.1 eV of sideways motion, and wasn't followed further, so it might bounce off, and a kick under this threshold remove it in the end."}, "the_kicked_atoms": {"about": "In r²SCAN, before the kick. Bonds are judged by distance, up to 1.25 times the covalent radii's sum, but none is counted between a compound's cations, and only one for an H on a non-metal. Bader's charges scatter by about 0.1 e between like atoms.", "kicked_mass_Da": 58.7, "depth_of_the_Ni_under_the_highest_atom_Å": 0.03, "bonds_to_the_rest_Å": {"Ni–Ni": [2.62, 2.7, 2.85], "Ni–Si": [2.19, 2.22, 2.24, 2.33]}, "in_the_way": "Going straight, a kicked Ni would pass 1.98 Å from Ni 71. They're 2.62 Å apart at rest, and their covalent radii sum to 2.48. So it probably has to squeeze past, and the threshold may not be a measure of its bonds alone.", "Bader_charges_e": {"the_kicked_Ni": -0.57, "mean_of_the_atoms_that_hold_it": {"Ni": -0.35, "Si": 0.49}}}, "frozen_removal_energy": {"about": "The energy to take the kicked atoms far away with every atom frozen, theirs and the slab's, as single points on the r²SCAN structure. The slab and the free atoms are each neutral, and each the lowest that a few starting spins led to. The other methods start from r²SCAN's electronic states, and only rVV10 has long-range dispersion. Nothing relaxes, so it's more than a desorption energy.", "eV": {"r²SCAN": 5.96, "r²SCAN+rVV10": 6.17, "PBEsol": 6.79, "RPBE": 5.33}, "the_methods": "agree that it costs energy", "spread_eV": 1.46, "spread_%_of_r²SCAN's": 24.5, "moments_in_r²SCAN_μB": {"free Ni": 2, "the slab that is left": 0.0}}, "trials_in_r²SCAN": [{"kick_eV": 10.64, "outcome": "the Ni turned back, while still moving fast sideways", "after_fs": 313, "steps_calculated": 136, "highest_rise_Å": 3.93, "gained_by_changes_of_spin_state_eV": 0.03, "drift_of_the_total_energy_%_of_the_kick": -1.7}, {"kick_eV": 11.23, "outcome": "Ni leaves", "after_fs": 188, "steps_calculated": 96, "highest_rise_Å": 4.21, "kinetic_energy_along_the_normal_eV": 0.25, "binding_that_remains_eV": 0.18, "spare_eV": 0.04, "drift_of_the_total_energy_%_of_the_kick": 0.2}, {"kick_eV": 12.53, "outcome": "Ni leaves", "after_fs": 164, "steps_calculated": 98, "highest_rise_Å": 4.31, "kinetic_energy_along_the_normal_eV": 0.58, "binding_that_remains_eV": 0.17, "spare_eV": 0.53, "drift_of_the_total_energy_%_of_the_kick": -1.0}, {"kick_eV": 13.44, "outcome": "Ni leaves", "after_fs": 147, "steps_calculated": 88, "highest_rise_Å": 4.32, "kinetic_energy_along_the_normal_eV": 0.92, "binding_that_remains_eV": 0.14, "spare_eV": 0.83, "gained_by_changes_of_spin_state_eV": 0.13, "drift_of_the_total_energy_%_of_the_kick": -0.4}], "least_energy_of_a_particle_that_could_give_the_kick": {"about": "By the kinematics of one elastic head-on collision, from the r²SCAN threshold. They hold only for one direct hit from behind the atom, as by an electron that has crossed a thin foil, and aren't thresholds for a plasma's ions.", "an_ion_eV": {"He": 45.7, "Ne": 14.4, "Ar": 11.3, "Kr": 11.3, "Xe": 12.8}, "an_electron_keV": 237.0}, "tests_of_the_method": {"The frozen removal energy in r²SCAN on a shifted 3×3 mesh": {"eV": 5.95, "difference_eV": 0.0, "difference_%": 0.0}}, "structure": {"about": "In Å, with atoms counted from 0.", "cell": [[10.179, 0.0, 0.0], [0.0, 11.095, 0.0], [0.0, 0.0, 20.6]], "symbols": ["Ni", "Ni", "Ni", "Ni", "Ni", "Ni", "Ni", "Ni", "Si", "Si", "Si", "Si", "Si", "Si", "Si", "Si", "Ni", "Ni", "Ni", "Ni", "Ni", "Ni", "Ni", "Ni", "Si", "Si", "Si", "Si", "Si", "Si", "Si", "Si", "Ni", "Ni", "Ni", "Ni", "Ni", "Ni", "Ni", "Ni", "Si", "Si", "Si", "Si", "Si", "Si", "Si", "Si", "Ni", "Ni", "Ni", "Ni", "Ni", "Ni", "Ni", "Ni", "Si", "Si", "Si", "Si", "Si", "Si", "Si", "Si", "Ni", "Ni", "Ni", "Ni", "Ni", "Ni", "Ni", "Ni", "Si", "Si", "Si", "Si", "Si", "Si", "Si", "Si"], "positions": [[2.504, 4.502, 2.0], [2.504, 10.049, 2.0], [7.593, 4.502, 2.0], [7.593, 10.049, 2.0], [5.048, 3.819, 2.0], [5.048, 9.367, 2.0], [10.138, 3.819, 2.0], [10.138, 9.367, 2.0], [1.636, 2.305, 2.0], [1.636, 7.853, 2.0], [6.726, 2.305, 2.0], [6.726, 7.853, 2.0], [4.181, 0.468, 2.0], [4.181, 6.016, 2.0], [9.271, 0.468, 2.0], [9.271, 6.016, 2.0], [0.041, 1.728, 3.674], [0.041, 7.276, 3.674], [5.131, 1.728, 3.674], [5.131, 7.276, 3.674], [2.586, 1.046, 3.674], [2.586, 6.593, 3.674], [7.676, 1.046, 3.674], [7.676, 6.593, 3.674], [0.908, 5.079, 3.674], [0.908, 10.626, 3.674], [5.998, 5.079, 3.674], [5.998, 10.626, 3.674], [3.453, 3.242, 3.674], [3.453, 8.79, 3.674], [8.543, 3.242, 3.674], [8.543, 8.79, 3.674], [2.476, 4.4, 5.366], [2.483, 10.138, 5.38], [7.565, 4.4, 5.366], [7.573, 10.137, 5.38], [5.029, 3.727, 5.382], [5.017, 9.462, 5.362], [10.119, 3.728, 5.381], [10.106, 9.462, 5.362], [1.62, 2.203, 5.431], [1.636, 8.007, 5.211], [6.709, 2.203, 5.431], [6.726, 8.006, 5.212], [4.163, 0.568, 5.43], [4.181, 5.86, 5.215], [9.253, 0.568, 5.43], [9.27, 5.86, 5.215], [10.171, 1.669, 7.26], [0.044, 7.255, 6.663], [5.082, 1.669, 7.261], [5.134, 7.255, 6.663], [2.538, 1.095, 7.261], [2.587, 6.611, 6.665], [7.628, 1.095, 7.26], [7.677, 6.611, 6.665], [0.89, 5.15, 6.938], [0.929, 10.546, 7.183], [5.979, 5.15, 6.939], [6.017, 10.545, 7.183], [3.481, 3.321, 7.189], [3.433, 8.715, 6.937], [8.57, 3.32, 7.188], [8.522, 8.715, 6.936], [2.465, 4.947, 8.566], [2.419, 9.685, 8.623], [7.555, 4.946, 8.565], [7.508, 9.684, 8.623], [4.971, 4.183, 8.631], [5.005, 8.918, 8.564], [10.06, 4.183, 8.631], [10.095, 8.919, 8.563], [1.585, 2.761, 8.646], [1.73, 7.455, 8.623], [6.674, 2.761, 8.645], [6.82, 7.454, 8.623], [4.128, 0.008, 8.652], [4.278, 6.412, 8.623], [9.217, 0.008, 8.651], [9.368, 6.411, 8.622]], "held_atoms": [0, 1, 2, 3, 4, 5, 6, 7, 8, 9, 10, 11, 12, 13, 14, 15, 16, 17, 18, 19, 20, 21, 22, 23, 24, 25, 26, 27, 28, 29, 30, 31], "kicked_atoms": [65], "direction_of_the_kick": [-0.748, 0.165, 0.643], "moves_of_over_0.2_Å_by_the_end_of_the_trial_at_11.23_eV": {"Ni 48": [-0.08, 0.0, 0.23], "Si 57": [-0.18, 0.01, 0.23], "Ni 65": [-6.66, 2.54, 4.21], "Si 73": [-0.25, -0.42, 0.09], "Si 76": [-0.26, -0.28, -0.47], "Si 78": [-0.16, 0.07, 0.59]}}, "run_times": ["r²SCAN relaxation in VASP (80 atoms): 1,479 s on 32 vCPUs (Intel Xeon).", "single point in VASP (r²SCAN), 7 runs (79 to 80 atoms): 190 to 902 s each on 32 vCPUs (AMD EPYC, Intel Xeon).", "single points of a free atom or molecule in VASP, in several spin states (r²SCAN) (1 atoms): 456 s on 16 vCPUs (AMD EPYC).", "a leg of a r²SCAN trajectory in VASP, 27 runs (80 atoms): 3,053 to 15,602 s each on 32 vCPUs (AMD EPYC, Intel Xeon).", "single points in VASP (r²SCAN, r²SCAN+rVV10, PBEsol, RPBE), 2 runs (79 to 80 atoms): 389 to 424 s each on 32 vCPUs (AMD EPYC, Intel Xeon).", "single points of a free atom or molecule in VASP, in several spin states (r²SCAN, r²SCAN+rVV10, PBEsol, RPBE) (1 atoms): 834 s on 16 vCPUs (AMD EPYC).", "r²SCAN single point in VASP, with Bader's charges by critic2 (80 atoms): 223 s on 32 vCPUs (Intel Xeon)."]}